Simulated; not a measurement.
{"formula": "BaRh5P3", "space_group": "Cmcm", "property": "optical response and colour of a metal", "method": {"name": "r²SCAN", "program": "dft", "known_error": "In our tests on 21 metals, its reflectance near 633 nm missed the measured one by 4 percentage points in the median, but by 19 to 28 in copper, TiN and AuAl₂, and in an earlier test by 38 in VN."}, "notes": ["The spectrum is that of independent particles, without local fields or spin–orbit coupling. The free electrons' damping isn't calculated, but taken as 0.1 eV. The transitions between bands are smeared by 0.1 eV, and their lifetimes, which would smooth peaks and dips, are left out.", "A reflectance is a flat surface's at normal incidence, and the colour is that of its mirror reflection in daylight. They and ε are means over polarisations. The film is free-standing and has that mean ε, and the sunlight is AM1.5G. The sphere is far smaller than the wavelength, and a value for a range is a mean over photon energy.", "The lowest plasmon is taken as the first energy at which ε₁ rises through zero with an ε₂ under 2, or under 5 if that zero is sharp. The strongest peak of energy loss can lie far higher. Over 8 eV ε₁ often grazes zero, so the plasmon can be many eV wide, and another zero could have counted. Its energy hasn't been tested against measurement."], "values": {"unscreened_plasma_energy_of_free_electrons_eV": 1.96, "least_unscreened_plasma_energy_over_polarisations_eV": 1.79, "polarisation_of_plasmon_and_onset": "along a", "lowest_plasmon_eV": 18.54, "interband_onset_eV": null, "reflectance_percent": {"450 nm": 51, "550 nm": 53, "633 nm": 54, "650 nm": 54}, "permittivity_at_633_nm": {"ε1": 3.7, "ε2": 23}, "interband_ε2": {"0.5 eV": 59, "0.75 eV": 43, "1 eV": 31, "1.25 eV": 26, "1.5 eV": 23, "2 eV": 22, "3 eV": 14, "5 eV": 5.9}, "colour_CIELAB": {"L*": 78, "a*": 0, "b*": 2, "C*": 2}, "sunlight_absorbed_by_an_opaque_piece_percent": 46, "daylight_through_a_10_nm_film_percent": 22, "width_of_hyperbolic_range_eV": 0.0, "absorption_of_a_small_sphere_in_water_um2_per_um3": {"400 to 700 nm": 14, "700 to 1350 nm": 4.6}, "mean_interband_ε2_from_800_to_2500_nm": 34}, "structure": {"cell": {"a": 3.888, "b": 12.244, "c": 12.383}, "sites": [["Ba", "4c", 0, 0.1593, 0.25], ["Rh", "4a", 0, 0, 0], ["Rh", "8f", 0, 0.2056, 0.5694], ["Rh", "8f", 0, 0.4396, 0.1405], ["P", "4c", 0, 0.8917, 0.25], ["P", "8f", 0, 0.3858, 0.5365]], "relaxed_in": "r²SCAN", "starting_structure": "a guess, made by putting other elements into a known structure and scaling its cell"}, "ground_state": {"method": "r²SCAN", "program": "dft", "energy_above_hull_meV_per_atom": 75, "magnetic_order": "none"}, "notes_on_the_results": {"notes": ["The free electrons' plasma energy is 1.96 eV (2.2 along a, 1.9 along b and 1.8 along c). The plasmon is given for light polarised along a, where the crystal conducts best. That polarisation's ε₁ first rises through zero at 0.26 eV, but with an ε₂ of 89 that is too damped to count as a plasmon. The lowest zero that is sharp, or has little loss, is the plasmon at 18.54 eV.", "For light polarised along a, the ε₂ of the transitions between bands is already over 1 at 0.3 eV, the lowest energy that is looked at, so no onset is given. A clear window, in which it stays under 1 just above the plasmon, is looked for only where the plasmon lies under 5 eV.", "At 633 nm, by axis, ε is 5.1 + 22i along a, −4.4 + 26i along b and 11 + 20i along c. Depending on the polarisation, it reflects 52% along a, 61% along b and 49% along c, a contrast of 12 points.", "The absorption of a small sphere of it in water has no strong, clear peak between 0.5 and 5 eV, but rises to 52 μm² per μm³ by 5 eV. The sphere's plasmon needs ε₁ near −3.5 and a small ε₂.", "From 1.83 eV to 3.05 eV, ε₁ is negative for one polarisation and positive for another, and that is the widest of several such stretches. But to count as hyperbolic it has to be larger in size than ε₂ in both, and no such range is 0.05 eV wide. Within that stretch it comes nearest at 2.00 eV, where ε is 4.2 + 22i along a, −4.4 + 25i along b and 10 + 21i along c."]}, "run_times": {"this_property": ["r²SCAN single point with independent-particle optics (18 atoms, 216 k-points, 108-point k-mesh for the optics, 260 bands, k·p interpolation between the k-points): 97 s on 16 vCPUs (Intel Xeon)."]}}